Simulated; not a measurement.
{"formula": "MgNb2O6", "space_group": "Pbcn", "property": "barrier to an ion's migration", "of": {"ion": "Mg", "charge": 2, "mechanism": "vacancy", "path": "the easiest"}, "method": {"name": "HSE06 in a supercell, on paths from nudged elastic bands in the learned potential PET-MAD", "program": "The DFT code, with UPET 0.3.1 and ASE 3.30 for the paths", "known_error": "In our tests on 21 barriers of charged defects in insulators, nearly all of them vacancies, HSE06 missed the measured one by 0.16 eV on average and was too low in 17, where r²SCAN missed by 0.13 eV."}, "notes": ["The barrier is the least energy, above the lowest form of one isolated vacancy, at which the hops that were found join into an endless path. The energy to make the vacancy, its binding to other defects, and zero-point motion are left out.", "The supercell has 72 atoms and repeats every 7.6 Å, with the crystal's lattice held. The vacancy is made by removing Mg²⁺, against a uniform background charge, so no polaron goes with it. The lattice is r²SCAN's, and HSE06's own could give another barrier. The potential has no notion of charge, so its own energies may be those of another charge.", "The potential's own figures and the size corrections come from structures that the learned potential PET-MAD relaxed and DFT didn't. The potential was trained on r²SCAN, and has no notion of charge.", "Each energy has its own size correction, for the strain between the defect and its periodic copies, which the potential finds in a cell of 288 atoms. By a sum over point charges, the charge's interaction with its copies makes the barrier too high by about 1.9 eV divided by the static permittivity, which wasn't calculated.", "HSE06 samples the supercell's whole zone with one special k-point.", "The search follows a limited number of forms and hops, and can miss a lower path.", "Fixed settings of the search for hops, unless a run says otherwise: BFGS relaxes the defect's forms to 0.015 eV/Å or for 150 steps, whichever comes first. Each hop is first relaxed halfway along, in up to 5 of the roomiest ways past the atoms in between. Only hops that may bear on a barrier, and a few more, get a band, by one of those ways. Another way gets one only if its middle lies below that band's top, so a lower way can be missed. A band starts with 5 to 9 images between its ends, and has springs of 1 eV/Å² and the improved tangent. FIRE moves it to 0.3 eV/Å or for 25 steps, and then, with its top image climbing and looser limits for the others, to 0.04 eV/Å or for 80 steps. A band that passes a resting place is split there. A top image that hasn't settled is then moved on its own, by BFGS. A hop is given up if its ends relax to other places, if over 0.12 eV/Å is left on its top image, or if an atom jumps over 2.2 Å between images. In a larger cell BFGS relaxes each form and saddle to 0.01 eV/Å or for 110 steps, with a saddle kept from moving along its band. Any band still running 120 minutes into the search is stopped, and so is any relaxation at 180 minutes.", "Fixed settings of DFT's correction of a hop: it takes up to 10 quasi-Newton steps, which start from the potential's force constants and move no atom over 0.2 Å. They end once the next is predicted to change the energy by under 0.02 eV, or 0.06 after the last that is allowed, and that change is added. A saddle whose first forces reach 0.15 eV/Å (rms) is also tested by a step off it, if any step is left. HSE06 takes its own such steps after the semilocal functional's, from that one's geometry and force constants wherever it has settled the cell.", "The remaining notes are on the crystal's structure and ground state.", "In a wide-gap oxide of Ti, V, Nb, Ta, Mo or W, the gap in r²SCAN is typically 0 to 15% below the measured edge of absorption, by our tests."], "values": {"barrier_eV": 1.54, "path_crosses_the_crystal": "along c", "hops_calculated_in_DFT": [{"between": "two Mg sites", "length_Å": 3.15, "direction": "in the bc plane", "saddle_above_the_lowest_form_eV": 1.54}], "neighbours_of_the_moving_ion": {"at_the_limiting_saddle": "2 O at 1.81 Å", "nearest_other_atom_there": "O at 2.21 Å", "nearest_O_there_had_they_not_moved": "1.38 Å", "nearest_O_when_it_is_on_its_lattice_site": "6 at 2.07 to 2.12 Å"}, "size_correction_in_the_barrier_eV": -0.15, "by_the_learned_potential_alone": {"barrier_eV": 1.66, "energies_along_the_limiting_hop_without_size_correction_eV": [0.0, 0.46, 1.35, 1.81, 1.41, 0.5, 0.0], "limiting_hop_bows_by_Å": 0.1}}, "structure": {"cell": {"a": 14.218, "b": 5.716, "c": 5.028}, "sites": [["Mg", "4c", 0, 0.1655, 0.25], ["Nb", "8d", 0.1597, 0.3161, 0.748], ["O", "8d", 0.0793, 0.1154, 0.5904], ["O", "8d", 0.0958, 0.3948, 0.0714], ["O", "8d", 0.2444, 0.375, 0.4202]], "relaxed_in": "r²SCAN", "starting_structure": "a measured one from the Crystallography Open Database"}, "ground_state": {"method": "r²SCAN", "program": "dft", "energy_above_hull_meV_per_atom": 0, "magnetic_order": "none"}, "notes_on_the_results": {"notes": ["For comparison, r²SCAN by the DFT code puts the limiting saddle 1.71 eV above the same form of the vacancy, with the same correction for the cell's size, where HSE06 has 1.54.", "On the vacancy as r²SCAN had relaxed it, HSE06 found forces of 0.39 eV/Å (rms), and took 1 step, which moved atoms by up to 0.05 Å. On the saddle as r²SCAN had relaxed it, HSE06 found forces of 0.39 eV/Å (rms), and took 1 step, which moved atoms by up to 0.05 Å.", "Of 3 candidate hops, the potential has a finished band for each. With no correction for the cell's size, it has the limiting hop's top at 1.81 eV. The lowest hops that this calculation left to the potential are one of 4.58 Å in the bc plane, with its top at 3.11 eV; one of 5.03 Å along c, at 3.13 eV.", "In the supercell the potential has 1.81 eV for the saddle that limits its own easiest path, and on the same structures, with no atom moved, a second potential, PET-OMat, has 2.03 eV."]}, "run_times": {"this_property": ["HSE06 single point, 6 runs: from 18 s (36 atoms, 8 k-points) to 45 s (71 atoms, 1 k-point, charged cell) on 16 vCPUs (AMD EPYC), summing to 3.7 min.", "r²SCAN single point, 5 runs: from 13 s (36 atoms, 8 k-points) to 19 s (71 atoms, 1 k-point, charged cell) on 4 vCPUs (AMD EPYC), summing to 80 s.", "The learned potential PET-MAD, relaxations and nudged elastic bands for a vacancy's hops, then single points of the smaller cell in PET-OMat (71 atoms, at least 3 paths, minima and saddles relaxed again with 287 atoms): 3.0 min on 16 vCPUs (Intel Xeon).", "The learned potential PET-MAD, finite-difference Hessian to precondition DFT's steps, 2 runs (71 atoms): 53 to 60 s each on 4 vCPUs (AMD EPYC).", "Together these used 2.0 vCPU-hours."]}}